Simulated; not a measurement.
{"formula": "Ba5SeS4", "space_group": "Immm", "property": "phonon spectrum", "method": {"name": "harmonic phonons by finite displacements in r²SCAN+rVV10", "program": "The DFT code for the forces and phonopy 4.13 for the interpolation, with our own scripts for the force constants and sums", "known_error": "In our tests of r²SCAN on insulators without moments, the highest optical frequency at Γ, without any longitudinal shift, was typically 1.3% from the measured one (91 crystals) and the entropy at 298 K 1.2% (62), with nine in ten within about 6 and 4%, but one soft polar mode was 30% too low."}, "notes": ["The force constants are from frozen waves at 5 distinct wavevectors, on a superlattice that is at least 9 Å across.", "The LO–TO splitting is from Born charges and ε∞ found by perturbation theory with r²SCAN.", "The optical frequencies at Γ are without the shift of the longitudinal modes.", "On a superlattice under 10 Å across the displacements may be off by 5% or more, since it has few of the long waves on which they rest.", "The sums over the modes are given whether or not the crystal survives to each temperature, and leave out anharmonicity and thermal expansion.", "An instability between the calculated wavevectors could be missed, as could a weak one to a uniform strain.", "The Debye temperature is that of a Debye spectrum with the same mean frequency, and can lie far from the usual one, which rests on the sound waves.", "The dispersion's lines are in the reciprocal axes of the conventional cell, and run from Γ up to the wave that doubles the primitive cell. A point with * is interpolated, which is least sure for the lowest branches, and can make a real mode imaginary. At ζ = 0 the longitudinal modes have their shift for that direction. On a superlattice under 10 Å across, a low mode with * can be off by half or more, as one was in our test of HfVGe.", "Wavevectors q are in the reciprocal axes of the conventional cell.", "The remaining notes are on the crystal's structure and ground state.", "The gap in r²SCAN+rVV10 is typically 20 to 30% too narrow, by our tests."], "structure": {"cell": {"a": 4.548, "b": 6.44, "c": 22.755}, "sites": [["Ba", "2a", 0, 0, 0], ["Ba", "4i", 0, 0, 0.1993], ["Ba", "4i", 0, 0, 0.3964], ["Se", "2d", 0.5, 0, 0.5], ["S", "4j", 0.5, 0, 0.1005], ["S", "4j", 0.5, 0, 0.2984]], "relaxed_in": "r²SCAN+rVV10", "starting_structure": "a calculated one from the Alexandria database"}, "values": {"has_imaginary_modes": false, "highest_frequency_cm-1": 251, "optical_frequencies_at_gamma_cm-1": [56, 57, 64, 69, 70, 74, 84, 88, 92, 98, 101, 105, 114, 131, 140, 148, 153, 157, 162, 162, 165, 166, 169, 173, 182, 215, 231], "highest_longitudinal_frequency_at_gamma_cm-1": 251, "frequencies_at_zone_boundary_cm-1": {"q = (0, 0, 1)": [28, 30, 42, 43, 56, 60, 60, 63, 75, 77, 81, 82, 101, 114, 114, 115, 137, 140, 147, 155, 157, 158, 165, 168, 168, 173, 179, 208, 234, 250], "q = (0, 1/2, 1/2)": [48, 49, 51, 54, 67, 67, 71, 72, 77, 78, 95, 102, 110, 115, 118, 130, 134, 134, 157, 159, 162, 164, 165, 169, 169, 196, 207, 221, 225, 228], "q = (1/2, 0, 1/2)": [57, 61, 64, 66, 69, 70, 70, 73, 74, 79, 98, 102, 107, 109, 114, 124, 130, 141, 154, 156, 159, 160, 166, 166, 167, 169, 180, 193, 208, 216], "q = (1/2, 1/2, 0)": [72, 74, 74, 78, 78, 79, 82, 84, 87, 88, 98, 104, 117, 123, 125, 128, 130, 134, 164, 167, 168, 168, 169, 174, 174, 177, 188, 198, 217, 220]}, "dispersion_cm-1": {"(ζ, 0, 0)": {"ζ = 0": [0, 0, 0, 56, 57, 65, 69, 70, 74, 84, 88, 92, 98, 101, 105, 119, 131, 140, 148, 157, 162, 162, 164, 165, 169, 173, 182, 215, 231, 246], "ζ = 1/2*": [57, 64, 64, 65, 66, 69, 70, 74, 75, 79, 99, 102, 107, 108, 114, 124, 130, 141, 154, 156, 159, 160, 166, 167, 167, 170, 180, 194, 208, 216], "ζ = 1": [28, 30, 42, 43, 56, 60, 60, 63, 75, 77, 81, 82, 101, 114, 114, 115, 137, 140, 147, 155, 157, 158, 165, 168, 168, 173, 179, 208, 234, 250]}, "(0, ζ, 0)": {"ζ = 0": [0, 0, 0, 56, 57, 64, 69, 70, 74, 84, 88, 93, 98, 101, 105, 114, 131, 144, 153, 157, 162, 162, 164, 166, 169, 173, 182, 215, 231, 241], "ζ = 1/2*": [44, 44, 55, 60, 64, 67, 71, 72, 76, 78, 97, 99, 108, 115, 123, 130, 132, 134, 157, 160, 162, 164, 165, 169, 170, 196, 207, 221, 226, 228], "ζ = 1": [28, 30, 42, 43, 56, 60, 60, 63, 75, 77, 81, 82, 101, 114, 114, 115, 137, 140, 147, 155, 157, 158, 165, 168, 168, 173, 179, 208, 234, 250]}, "(0, 0, ζ)": {"ζ = 0": [0, 0, 0, 56, 57, 64, 69, 70, 74, 85, 88, 92, 98, 101, 105, 114, 140, 144, 148, 153, 157, 162, 165, 166, 169, 173, 182, 209, 231, 251], "ζ = 1/2*": [15, 22, 30, 43, 58, 62, 68, 69, 73, 78, 84, 88, 99, 104, 114, 114, 140, 140, 148, 154, 157, 160, 165, 167, 169, 173, 181, 208, 233, 250], "ζ = 1": [28, 30, 42, 43, 56, 60, 60, 63, 75, 77, 81, 82, 101, 114, 114, 115, 137, 140, 147, 155, 157, 158, 165, 168, 168, 173, 179, 208, 234, 250]}}, "density_of_states": {"bin_width_cm-1": 20, "percent_of_modes": [0, 1, 5, 21, 10, 11, 9, 7, 20, 6, 5, 4, 0]}, "mean_frequency_cm-1": 126, "mean_frequency_by_element_cm-1": {"Ba": 89, "Se": 116, "S": 174}, "debye_temperature_of_the_mean_frequency_K": 241, "widest_gap_cm-1": 0, "zero_point_energy_meV_per_atom": 23.4, "vibrational_free_energy_meV_per_atom": {"50 K": 22, "100 K": 17, "200 K": -8, "298 K": -45, "600 K": -200, "1000 K": -467}, "vibrational_entropy_J_per_K_mol_atoms": {"50 K": 5.7, "100 K": 16.0, "200 K": 30.8, "298 K": 40.3, "600 K": 57.4, "1000 K": 70.0}, "isochoric_heat_capacity_J_per_K_mol_atoms": {"50 K": 10.6, "100 K": 18.8, "200 K": 23.1, "298 K": 24.1, "600 K": 24.7, "1000 K": 24.9}, "isochoric_specific_heat_at_298_K_J_per_g_K": 0.269, "mean_on_site_force_constant_N_per_m": {"Ba": 72, "Se": 68, "S": 59}, "rms_displacement_along_one_axis_at_298_K_Å": {"Ba": 0.099, "Se": 0.102, "S": 0.105}, "rms_displacement_along_one_axis_at_0_K_Å": {"Ba": 0.039, "Se": 0.045, "S": 0.057}, "rms_displacement_by_axis_at_298_K_Å": {"Ba": {"a": 0.098, "b": 0.1, "c": 0.099}, "Se": {"a": 0.104, "b": 0.099, "c": 0.103}, "S": {"a": 0.103, "b": 0.107, "c": 0.105}}}, "ground_state": {"method": "r²SCAN+rVV10", "program": "dft", "energy_above_hull_meV_per_atom": 4, "magnetic_order": "none"}, "notes_on_the_results": {"notes": ["The zone's boundary is listed only where a wave doubles the cell. The softest mode there has 74% of its kinetic energy on Ba and 17% on Se, and moves the atoms mostly along b.", "The spectrum has no gap wider than 6 cm⁻¹."]}, "run_times": {"this_property": ["r²SCAN+rVV10 single point (10 atoms, 120 k-points): 21 s on 4 vCPUs (AMD EPYC).", "r²SCAN+rVV10 single point, 48 runs: from 10 s (10 atoms, 120 k-points) to 53 s (20 atoms, 60 k-points) on 16 vCPUs, summing to 16 min.", "r²SCAN DFPT permittivity and Born charges with their ground state (10 atoms, 48 k-points, further k-points of its own for the field's response): 20 s on 16 vCPUs (AMD EPYC).", "phonopy, phonon spectrum and thermal properties from given force constants (10 atoms): 3 s on 4 vCPUs (AMD EPYC).", "phonopy, phonon density of states from given force constants (10 atoms): 2 s on 4 vCPUs (AMD EPYC).", "phonopy, phonon dispersion from given force constants (10 atoms): 1 s on 4 vCPUs (AMD EPYC).", "Together these used 4.5 vCPU-hours."]}}